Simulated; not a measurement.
{"formula": "Nb5Ge3", "space_group": "I4/mcm", "property": "core-level shift in X-ray photoemission", "of": {"line": "Nb 3d", "reference": "niobium, in space group 229"}, "method": {"name": "r²SCAN without spin–orbit coupling, with a core electron lifted to the Fermi level on one atom in a supercell of 64 atoms, and the valence electrons relaxed (ΔSCF). Our own script subtracts the reference crystal's result", "program": "VASP 6.6.1", "known_error": "In our tests on 43 lines of metals it missed the measured shifts by 0.3 eV on average, and Pd's and Pt's in intermetallics were about 0.6 too high."}, "notes": ["The sites of Nb are numbered as the structure lists them, and a value without a site is the mean over its atoms.", "A positive shift is a higher binding energy than the reference's. The initial-state part is from the level's depth in the ground state, and the screening part is positive where the hole is screened less well than in the reference. Satellites, vibrations and surfaces are left out.", "The level's depth is from the crystal's own cell, and the screening part from two runs of the supercell with the same settings, with the hole and without. There the hole's atom is a species of its own, and the others may have softer PAW files.", "The reference was calculated at its measured structure."], "values": {"binding_energy_from_the_fermi_level_eV": 203.38, "binding_energy_shift_eV": 1.08, "initial_state_part_eV": 1.11, "screening_part_eV": -0.03, "binding_energy_from_the_fermi_level_by_site_eV": {"Nb1": 203.2, "Nb2": 203.43}, "binding_energy_shift_by_site_eV": {"Nb1": 0.9, "Nb2": 1.13}, "initial_state_part_by_site_eV": {"Nb1": 0.88, "Nb2": 1.17}, "screening_part_by_site_eV": {"Nb1": 0.02, "Nb2": -0.04}, "counted_from": "the Fermi level", "reference_counted_from": "the Fermi level"}, "structure": {"cell": {"a": 6.685, "c": 12.03}, "sites": [["Nb", "4c", 0, 0, 0], ["Nb", "16l", 0.1633, 0.6633, 0.1521], ["Ge", "4a", 0, 0, 0.25], ["Ge", "8h", 0.3656, 0.8656, 0]], "relaxed_in": "r²SCAN", "starting_structure": "a calculated one from the Materials Project"}, "ground_state": {"method": "r²SCAN", "program": "our DFT code", "energy_above_hull_meV_per_atom": 0, "magnetic_order": "none"}, "run_times": {"this_property": ["VASP, r²SCAN ground state with its core levels, 2 runs: 19 s (1 atom, 23×23×23 k-mesh) and 4.6 min (16 atoms, 392 k-points) on 16 vCPUs.", "VASP, r²SCAN ΔSCF core-level binding energy from a ground state and a core-hole run, 3 runs: from 7.2 min (27 atoms, 4×4×4 k-mesh) to 44 min (64 atoms, 36 k-points) on 16 vCPUs, summing to 82 min.", "Together these used 23 vCPU-hours.", "Its runs, timed or not, include those on its reference."]}}